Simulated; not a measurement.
{"formula": "YAuO2", "space_group": "R-3m", "property": "dielectric response", "method": {"name": "r²SCAN perturbation theory, at 0 K", "program": "dft", "known_error": "In our tests against measurements, in r²SCAN, electronic permittivities over 5, in transition metals' compounds, were typically 16% too high (12 crystals), and static ones under 20 in those compounds were 13% off (10, mostly measured at room temperature)."}, "notes": ["The indices and the reflectance, at normal incidence, hold well below the gap and above the vibrations, and the polarisability is by Clausius and Mossotti's relation. A single permittivity is a mean over directions, and the single index and the reflectance follow from the mean electronic permittivity. The principal indices are listed lowest first, and the birefringence is their spread.", "Tensors have x along a and y in the plane of a and b, and a Born tensor is that of the atom at its site's listed position, with a row for each direction of the field.", "The listed frequencies are harmonic, at Γ and transverse, with each degenerate set given once. Stability away from Γ wasn't calculated.", "The values leave out spin–orbit coupling.", "The remaining notes are on the crystal's structure and ground state.", "In our tests on compounds of Rh, Ir, Pd, Pt or Au with oxygen or a halogen, the gap in r²SCAN was typically 30 to 50% narrower than HSE06's, which may itself be too wide.", "With spin–orbit coupling a gap in r²SCAN is usually too narrow, so it needn't be nearer the real one than the gap without."], "caution": "Some of these results are doubtful; see the notes after them.", "values": {"static_permittivity": 11.1, "electronic_permittivity": 5.12, "ionic_permittivity": 6.03, "refractive_index": 2.26, "principal_refractive_indices": [2.19, 2.298, 2.298], "birefringence": 0.108, "reflectance_below_the_gap": 0.15, "electronic_polarisability_Å3_per_formula_unit": 9.12, "static_permittivity_tensor": [[11.6, 0, 0], [0, 11.6, 0], [0, 0, 10.3]], "electronic_permittivity_tensor": [[5.28, 0, 0], [0, 5.28, 0], [0, 0, 4.8]], "born_charges_e": [{"site": "Y", "mean": 4.1, "tensor": [[4.25, 0, 0], [0, 4.25, 0], [0, 0, 3.8]]}, {"site": "Au", "mean": 0.44, "tensor": [[-0.3, 0, 0], [0, -0.3, 0], [0, 0, 1.91]]}, {"site": "O", "mean": -2.27, "tensor": [[-1.97, 0, 0], [0, -1.97, 0], [0, 0, -2.86]]}], "infrared_active_frequencies_cm-1": [96, 190, 337, 527], "permittivity_that_each_adds": [1.28, 0.88, 2.91, 0.96], "other_optical_frequencies_cm-1": [374, 658], "highest_polar_longitudinal_frequency_cm-1": 673}, "structure": {"cell": {"a": 3.556, "c": 18.08}, "sites": [["Y", "3a", 0, 0, 0], ["Au", "3b", 0, 0, 0.5], ["O", "6c", 0, 0, 0.3883]], "relaxed_in": "r²SCAN", "starting_structure": "a calculated one from the Alexandria database"}, "ground_state": {"method": "r²SCAN", "program": "dft", "energy_above_hull_meV_per_atom": 60, "magnetic_order": "none"}, "notes_on_the_results": {"notes": ["The k-mesh may be coarse for the vibrations. It wasn't refined further, since a small error in their forces would change the static permittivity by under 4%.", "Of the 6.03 that the ions add to the mean permittivity, 2.91 comes from the vibration at 337 cm⁻¹ (kinetic energy 82% O and 17% Y), 1.28 from that at 96 cm⁻¹ (55% Y and 37% Au) and 0.96 from that at 527 cm⁻¹ (89% O). The polar vibrations' mean frequency, weighted by what each adds and taken over inverse squares, is 177 cm⁻¹.", "The lowest optical vibration's kinetic energy is 55% Y and 37% Au, and the highest one's 100% O.", "The structure's symmetry forbids piezoelectricity."]}, "run_times": {"this_property": ["r²SCAN DFPT Γ-point phonons, permittivity and Born charges with their ground state (4 atoms, 196 k-points, further k-points of its own for the field's response): 51 s on 4 vCPUs (Intel Xeon)."]}}